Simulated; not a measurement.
{"subject": "Diffusion of one Mo adatom on one layer of pseudomorphic Al on Ru(0001)", "series": ["Adatoms on one layer of pseudomorphic Al on Ru(0001), in which the adatom changes", "Mo adatoms on Ru(0001), with a pseudomorphic cap beneath them, in which the cap changes"], "substrate": "The cell has Al₁₆Ru₄₈ and one adatom, in 10.79 × 10.79 Å at 60°, and is 21.9 Å high. It was cut from the hcp crystal (a = 2.697 Å in r²SCAN+rVV10, and r²SCAN+rVV10's c/a of 1.577), with close-packed rows along x, and its lowest 32 atoms are held. The added element's arrangement is a chosen model, begun on the sites that continue the metal's own stacking, and wasn't compared with others, such as mixed, clustered or misfitted ones. The clean slab was relaxed in each semilocal method, also from one random shake, which found nothing lower by over 0.02 eV. No other reconstruction was tried, whatever the real face does.", "method": {"r²SCAN+rVV10": "Plane-wave PAW in the DFT code, with a cutoff of 450 eV (the middle of a smooth one), 3 × 3 k-points centred on Γ, Gaussian smearing of 0.15 eV extrapolated to zero, and a dipole correction. Spin is collinear, with a free moment. Each site and saddle is converged to 0.03 eV/Å on DFT's own forces, and each saddle's DFT curvature along its path is negative or nearly zero, unless a doubt says otherwise. Forces had an SCF tolerance of 1e-6 eV an atom, which is looser than the default. Each energy had the default, and the program's search for lower electronic states.", "PBEsol": "Converged in the same way at its own lattice constant (-0.2%), with a cutoff of 420 eV. Its points began at r²SCAN+rVV10's, and it had no search of its own for other sites or paths.", "RPBE": "Converged in the same way at its own lattice constant (+1.4%), with a cutoff of 420 eV. Its points began at r²SCAN+rVV10's, and it had no search of its own for other sites or paths.", "search": "The learned potential PET-MAD-S v1.6.0 and then PET-OMat-S v1.0.0, corrected to this case's 10 r²SCAN+rVV10 points, proposed the structures. From 6 unlike places it found 1 site and traced 1 path between sites, and 1 exchange with one surface atom, of which DFT followed the lowest if it came within about 0.6 eV of the hops. Every energy here is DFT's, but which sites a saddle joins, and the stability of each point in other directions, rest on that corrected potential. An exchange that DFT didn't follow can still end far below the adatom's lowest site.", "left_out": "The energies have no zero-point or thermal part, and no spin–orbit coupling. The cell is neutral, and the surface has no defects but those named."}, "known_errors": ["No measurement on a strained, capped, alloyed or partly covered metal was compared. Against 87 measured barriers on flat faces, mostly of metals, r²SCAN+rVV10's median error is 26% (0.08 eV), more often too high than too low, which misses our mark of 20%. Between cases that share an adatom or a substrate and differ by over 0.1 eV, it has the right order in 169 of 186 pairs, with a mean error of 47% of the mean difference. The measurements have errors too, and those of different laboratories sometimes differ severalfold. On the 67 that all three have, the median errors are 25% in r²SCAN+rVV10, 26% in PBEsol and 19% in RPBE.", "Against 26 measured adsorption energies of metal atoms, nearly all on metals, r²SCAN+rVV10's median error is 26% (0.53 eV; always guessing the measured median gives 15%), and it binds too strongly in 21. That misses our mark of 10%.", "A harder search from other starts, begun on another potential, was made for 24 random cases of this sort. It changed none of 31 barriers by over 0.03 eV, and 2 more had a value in only one of the searches. Rearranged structures are only met by chance, and it met one over 0.1 eV below the usual search's lowest in 1 of those cases. In one its lowest site was 1.6 eV (20%) higher.", "In 15 random cases on flat metals, two more layers with a finer k-mesh and more vacuum changed barriers by a mean of 0.01 eV (2% of their mean size) and at most 0.03 eV, and adsorption energies by a mean of 0.04 eV (1% or less of their mean size) and at most 0.14 eV. In 1 case the larger cell gave no barrier. In one more the two cells' lowest sites were unlike structures, 2.8 eV apart.", "In 11 random cases on flat metals, a wider cell changed barriers by a mean of 0.01 eV (3% of their mean size) and at most 0.07 eV, and adsorption energies by a mean of 0.04 eV (1% of their mean size) and at most 0.11 eV. In one more the two cells' lowest sites were unlike structures, 1.1 eV apart."], "meanings": "An adsorption energy is from the clean slab and the free atom, and is negative where the atom binds. A barrier for hopping is the highest saddle on the lowest route that was found from the adatom's lowest site to a copy of it, less that site's energy. A structure counts as rearranged, and not as a site, if an atom of the slab has left its place, or if the adatom lies over 2 Å below where it would touch the slab from above (by covalent radii).", "energies_eV": {"barrier for hopping, in the easiest direction": {"r²SCAN+rVV10": 0.214, "PBEsol": 0.197, "RPBE": 0.183}, "adsorption energy": {"r²SCAN+rVV10": -2.868, "PBEsol": -3.625, "RPBE": -2.795}}, "agreement_between_methods": ["The barrier for hopping spans 0.031 eV among these 3 methods, or 16% of their mean size.", "The adsorption energy spans 0.830 eV among these 3 methods, or 27% of their mean size.", "They agree on the sign of each energy that more than one of them gives."], "rates_per_second": {"about": "At 25, 100, 250 and 400 °C, for crossing one copy of that saddle from the site that its barrier counts from, by transition-state theory with no tunnelling or recrossing. Every method takes r²SCAN+rVV10's prefactors, which treat the adatom alone, on a held slab, as a quantum harmonic oscillator. The prefactors haven't been checked against measurements, and an error of 0.1 eV in a barrier changes a rate 49-fold at 25 °C and 5.6-fold at 400 °C.", "hopping, in the easiest direction": {"prefactor": "3.0e12, 3.0e12, 3.0e12, 3.0e12 (from vibrations of 2.6, 2.6 and 4.7 THz at the site, and 2.3 and 4.6 THz across the saddle)", "r²SCAN+rVV10": "7.3e8, 3.9e9, 2.6e10, 7.5e10", "PBEsol": "1.4e9, 6.6e9, 3.8e10, 1.0e11", "RPBE": "2.5e9, 1.0e10, 5.2e10, 1.3e11", "fastest_over_slowest": "3.3, 2.6, 2, 1.7"}}, "routes_in_r²SCAN+rVV10": {"barrier for hopping, in the easiest direction": "Routes of this height span the whole plane. On the corrected potential one of them has 1 move, of 2.7 Å, and advances by (2.7, 0.0) Å."}, "sites_and_saddles_in_r²SCAN+rVV10": {"lowest site": {"place": "an hcp hollow (above an atom of the second layer)", "nearest_neighbours_A": "3 Al at 2.55", "height_over_the_clean_slab's_outermost_atom_A": 1.94, "most_displaced_atom_of_the_slab": "Al, by 0.06 Å", "adatom's_Hirshfeld_moment_muB": 2.95, "cell's_moment_muB": 2.41, "change_in_the_work_function_eV": -0.66, "atoms_around_the_adatom_A": "Mo 0.00 0.00 0.00; Al 1.37 -0.80 -1.99; Al -1.38 -0.80 -1.99; Al 0.00 1.59 -1.99; Al 2.70 1.56 -1.90; Al -2.70 1.56 -1.90; Al 0.00 -3.12 -1.91; Ru 0.00 0.00 -4.10"}, "saddle of the hop": {"energy_over_the_lowest_site_eV": 0.214, "place": "an fcc hollow (above no atom of the second layer)", "nearest_neighbours_A": "1 Al at 2.53, 2 Al at 2.59", "height_over_the_clean_slab's_outermost_atom_A": 2.0, "most_displaced_atom_of_the_slab": "Al, by 0.10 Å", "adatom's_Hirshfeld_moment_muB": 3.14, "cell's_moment_muB": 2.29, "change_in_the_work_function_eV": -0.6, "adatom's_rough_share_of_the_motion_along_the_path": 0.79, "atoms_around_the_adatom_A": "Mo 0.00 0.00 0.00; Al 0.00 -1.42 -2.09; Al -1.34 0.94 -2.01; Al 1.35 0.94 -2.01; Al -2.68 -1.39 -1.95; Al 2.69 -1.39 -1.95; Al 0.00 3.28 -1.98"}}, "clean_surface": {"work_function_eV": {"r²SCAN+rVV10": 4.44, "PBEsol": 4.39, "RPBE": 4.27}, "top_layer's_d_band_centre_from_the_Fermi_level_eV": {"r²SCAN+rVV10": {"Ru": -1.91}}}, "free_atom": {"moment_muB": {"r²SCAN+rVV10": 6.0, "PBEsol": 6.0, "RPBE": 6.0}}, "notes_on_the_results": {"doubts": ["The methods give the adatom unlike spins at its lowest site, with 3.0 μB in r²SCAN+rVV10, 1.6 μB in PBEsol and 2.5 μB in RPBE."]}, "run_times": ["r²SCAN+rVV10 relaxation of a bulk metal in the DFT code (2 atoms): 12 s on 8 vCPUs (AMD EPYC).", "r²SCAN+rVV10 relaxation of a clean slab (64 atoms): 283 s on 16 vCPUs (AMD EPYC).", "search for sites and paths on the learned potential PET-MAD-S v1.6.0 (65 atoms): 293 s on 8 vCPUs (AMD EPYC).", "r²SCAN+rVV10 single points that steer the search in the DFT code, 3 runs (65 atoms): 141 to 162 s each on 16 vCPUs (AMD EPYC, Intel Xeon).", "search for sites and paths on the learned potential PET-OMat-S v1.0.0, corrected to the DFT points so far, 2 runs (65 atoms): 93 to 143 s each on 8 vCPUs (AMD EPYC).", "r²SCAN+rVV10 points that settle a minimum, and its search for lower states, in the DFT code (65 atoms): 284 s on 16 vCPUs (AMD EPYC).", "r²SCAN+rVV10 points that settle a saddle, and its search for lower states, in the DFT code (65 atoms): 404 s on 16 vCPUs (AMD EPYC).", "r²SCAN+rVV10 single point of a clean slab, with the search for lower states, in the DFT code (64 atoms): 360 s on 16 vCPUs (AMD EPYC).", "r²SCAN+rVV10 states of a free atom in the DFT code (1 atoms): 25 s on 8 vCPUs (AMD EPYC).", "r²SCAN+rVV10 single points for the adatom's vibrations in the DFT code, 2 runs (65 atoms): 403 to 560 s each on 16 vCPUs (AMD EPYC).", "PBEsol relaxation of a bulk metal in the DFT code (2 atoms): 8 s on 8 vCPUs (AMD EPYC).", "PBEsol relaxation of a clean slab, 2 runs (64 atoms): 21 to 128 s each on 16 vCPUs (AMD EPYC).", "PBEsol single point of a clean slab, with the search for lower states, in the DFT code (64 atoms): 141 s on 16 vCPUs (AMD EPYC).", "PBEsol states of a free atom in the DFT code (1 atoms): 10 s on 8 vCPUs (AMD EPYC).", "PBEsol points that settle a minimum, and its search for lower states, in the DFT code (65 atoms): 159 s on 16 vCPUs (AMD EPYC).", "PBEsol points that settle a saddle, and its search for lower states, in the DFT code (65 atoms): 357 s on 16 vCPUs (AMD EPYC).", "RPBE relaxation of a bulk metal in the DFT code (2 atoms): 8 s on 8 vCPUs (AMD EPYC).", "RPBE relaxation of a clean slab, 2 runs (64 atoms): 14 to 149 s each on 16 vCPUs (AMD EPYC).", "RPBE single point of a clean slab, with the search for lower states, in the DFT code (64 atoms): 157 s on 16 vCPUs (AMD EPYC).", "RPBE states of a free atom in the DFT code (1 atoms): 9 s on 8 vCPUs (AMD EPYC).", "RPBE points that settle a minimum, and its search for lower states, in the DFT code (65 atoms): 163 s on 16 vCPUs (AMD EPYC).", "RPBE points that settle a saddle, and its search for lower states, in the DFT code (65 atoms): 418 s on 16 vCPUs (Intel Xeon)."]}